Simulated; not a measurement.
{"material": "amorphous SiO₂/largely crystalline HfO₂ with an oxide layer of 50% Nd and 50% P", "family": "dipole layers between amorphous silica and largely crystalline hafnia", "design": {"dopant": "Nd", "codopant": "P", "share": 50}, "added_cations_1e14_per_cm2": {"Nd": 3.63, "P": 3.63}, "method": "Learned potentials made this structure. NEP89 quenched the two films, and PET-MAD relaxed them, and then, with every mass set to 25 u, melted the middle of the stack at 5000 K, held it at 3200 K for 4.5 ps, cooled it to 1400 K in 9 ps and then to 100 K, and relaxed it. r²SCAN in our DFT code at 500 eV (PAW, Γ point, dipole correction) then relaxed it for up to 12 steps, towards 0.12 eV/Å. Atoms tagged 0 stayed where the potentials put them, and those tagged 2 moved as one body. The undoped stacks' and crystalline oxides' values were calculated beforehand in our DFT code, with the same PAW files. A threshold shift is the vacuum step of a blank, which is the same stack with a layer of HfO₂, less this stack's. The learned potential is poor for open 4f shells, so it melted La in place of Nd, and only the DFT relaxation tells the two apart. There Nd is trivalent, with its 4f electrons held in the core, so their levels are left out of the gap. In trials with P alone, no chain of bonds joined the silica to the hafnia in 3 of 16 cells. The shift of such a cell is that of two separate faces with the oxide between them, and not of a bonded gate stack.", "check_against_measurements": "This method missed its check: for six elements, differences between mean shifts were 0.32 V off, where 0.25 was allowed and predicting no change gives 0.44. That supports a large change's direction, and not its size. The other quantities are unchecked. No measured shift was compared for Nd. No measured shift was compared for P.", "limits": "There is no silicon channel, gate metal or fixed charge, and the layer was put at the interface by hand. The potentials have no explicit long-range electrostatics. PET-MAD's energies favour large dipoles more than r²SCAN's do, so it probably exaggerates differences between layers. The slab's free faces can set its gap. The melt's height is fixed by an assumed volume for each oxide, which the added thickness mostly repeats.", "note": "This is one small glass. Its step scatters from glass to glass by 0.6 to 1.2 V, depending on the layer, so only the mean of many is a prediction. A state's shares are as our DFT code divides it among the atoms, and another division would give other shares.", "caution": "Some of these results are doubtful; see the notes after them.", "zero_of_the_shifts": "The blank only adds HfO₂ to HfO₂, which should shift nothing, yet its vacuum step lies 0.26 ± 0.05 V from that of the stack with no layer, for an unknown cause. So the zero of these shifts is unsure by about that much, and those from the blank were mostly more negative than the measured ones.", "threshold_shift_of_all_cells_V": {"mean": -0.519, "standard_error": 0.081, "cells": 128, "mean_from_the_stack_with_no_layer": -0.254}, "r2SCAN": {"vacuum_step_hafnia_less_silica_eV": -0.796, "slab_gap_eV": 4.104, "highest_filled_state_shares": {"O": 0.95, "Si": 0.0, "Hf": 0.05, "Nd": 0.0, "P": 0.0}, "lowest_empty_state_shares": {"O": 0.39, "Si": 0.0, "Hf": 0.61, "Nd": 0.0, "P": 0.0}, "threshold_shift_V": -0.6, "largest_force_left_eV_per_angstrom": 0.142, "dopants": {"Nd": {"effective_coordination_number": 5.92, "oxygen_bond_angstrom": 2.438, "share_of_its_oxygens_on_Si": 0.13, "share_of_its_oxygens_on_Hf": 0.61}, "P": {"effective_coordination_number": 3.95, "oxygen_bond_angstrom": 1.542, "share_of_its_oxygens_on_Si": 0.06, "share_of_its_oxygens_on_Hf": 0.56}}, "Si_O_Si_bridges": 48, "oxygens_on_one_Si": 1, "O_O_bonds": 0}, "structure_from_the_learned_potentials": {"cell_angstrom": [10.5, 10.5, 30.0], "elements": "O O Si O Si O O O O O Si Si O O O O O O O Si O O Si O O O O O Si O O O O Si O Si O Si O O Si O O O Si O O O Si O Si Si Si Si Si O O O O O O O O O Si Si Si Si O Si O Si O O O Hf O O O O O O O Hf Hf O O O O O Hf Hf O O O O O O Hf Hf O O Hf O Hf O O Hf Hf O Hf Hf O O Hf O Hf O O Hf O O O O O O Hf O Hf O O Hf O O O Hf O Hf Hf O O Hf Hf O O O O Nd O O O O O O O Nd P Nd P P Nd O O O O O P O", "tags": "111011001000011111000100110010101011101010011011010000000011000001111111212212121112222111212211112111111221122112221222212122221122111211222112111111111111111111111111", "positions_angstrom": [[2.084, 3.467, 11.938], [10.218, 4.718, 9.552], [2.01, 0.605, 9.5], [2.556, 7.418, 8.729], [1.276, 2.058, 11.856], [7.662, 1.751, 12.971], [2.048, 0.667, 7.902], [3.734, 3.728, 5.968], [1.559, 9.582, 9.851], [0.396, 8.59, 7.684], [4.088, 7.032, 8.378], [5.14, 9.681, 6.849], [4.251, 5.845, 7.291], [2.286, 0.954, 12.476], [4.108, 9.637, 11.708], [8.527, 4.116, 12.309], [0.18, 7.369, 9.935], [0.718, 5.647, 11.784], [7.866, 5.01, 7.579], [4.957, 4.532, 6.653], [5.914, 10.472, 8.051], [8.292, 10.458, 9.264], [1.022, 4.642, 8.542], [4.654, 8.32, 7.589], [6.587, 1.382, 10.558], [6.258, 8.902, 10.148], [7.579, 8.41, 7.88], [7.849, 2.363, 8.319], [8.907, 2.53, 12.286], [9.134, 9.117, 5.807], [10.434, 2.246, 12.767], [1.551, 3.405, 7.63], [7.258, 4.206, 9.939], [1.189, 8.236, 9.032], [6.564, 9.983, 12.48], [10.134, 6.012, 10.573], [5.358, 7.54, 12.191], [7.139, 3.821, 8.399], [3.462, 5.687, 11.819], [9.204, 5.132, 5.436], [2.143, 4.935, 11.29], [6.347, 9.361, 5.774], [3.873, 10.435, 6.176], [2.204, 4.897, 9.653], [5.596, 9.008, 11.625], [7.524, 7.031, 5.693], [6.102, 5.241, 11.836], [1.014, 1.64, 10.29], [2.306, 0.413, 6.318], [3.46, 1.006, 10.133], [7.704, 5.474, 6.031], [7.001, 9.549, 8.874], [0.225, 5.644, 5.824], [2.143, 3.384, 6.088], [7.676, 8.526, 6.254], [5.615, 3.677, 7.869], [6.231, 4.824, 5.624], [2.024, 1.841, 5.585], [4.839, 6.553, 9.752], [9.01, 2.094, 10.725], [0.423, 7.21, 5.368], [0.58, 5.734, 7.418], [1.295, 9.807, 5.652], [1.266, 4.502, 5.259], [0.193, 8.676, 6.092], [4.912, 6.24, 11.358], [7.591, 4.976, 11.293], [7.963, 1.482, 9.681], [8.598, 6.24, 11.036], [6.442, 1.075, 12.159], [4.907, 1.541, 12.421], [3.701, 0.696, 11.724], [9.179, 6.878, 22.906], [2.676, 10.424, 16.444], [7.429, 9.63, 24.68], [5.682, 8.342, 24.3], [7.055, 8.463, 20.239], [2.184, 4.358, 22.716], [4.372, 8.364, 20.768], [3.933, 1.948, 24.738], [10.087, 8.221, 19.245], [3.696, 0.296, 21.049], [5.402, 1.73, 19.832], [9.186, 3.099, 24.304], [0.431, 0.514, 23.206], [5.687, 4.35, 22.72], [0.435, 1.948, 24.733], [1.727, 4.808, 18.596], [7.314, 5.785, 21.104], [5.338, 9.95, 18.574], [9.18, 8.342, 24.298], [9.071, 9.569, 20.458], [3.927, 9.632, 24.674], [7.431, 7.19, 24.727], [3.345, 3.232, 20.215], [0.515, 10.108, 20.952], [9.039, 0.111, 18.784], [5.819, 4.954, 19.103], [7.431, 5.759, 23.2], [5.719, 6.9, 20.285], [7.538, 3.157, 20.582], [1.528, 1.792, 18.249], [3.987, 8.84, 17.516], [0.656, 4.053, 16.282], [2.344, 8.952, 20.713], [3.928, 7.192, 24.726], [3.931, 4.387, 24.672], [3.359, 1.458, 19.329], [6.164, 5.75, 17.278], [0.427, 9.633, 24.671], [3.93, 5.761, 23.2], [5.678, 3.595, 20.593], [10.412, 3.056, 20.133], [7.435, 1.946, 24.741], [3.932, 0.514, 23.212], [0.433, 4.389, 24.668], [2.268, 4.983, 20.54], [5.685, 9.6, 22.721], [2.182, 6.88, 22.902], [5.686, 3.096, 24.307], [2.184, 1.628, 22.918], [3.681, 7.953, 15.663], [5.681, 6.874, 22.91], [0.369, 5.56, 21.111], [2.179, 9.604, 22.716], [9.184, 4.353, 22.716], [2.184, 3.1, 24.302], [5.684, 1.625, 22.925], [0.45, 6.606, 18.57], [2.63, 9.771, 18.889], [9.182, 1.628, 22.92], [7.433, 0.511, 23.213], [2.022, 7.097, 19.957], [7.496, 0.317, 21.137], [9.557, 5.13, 18.754], [2.18, 8.344, 24.296], [4.139, 5.624, 21.089], [5.703, 10.086, 20.565], [0.43, 5.763, 23.194], [7.436, 4.386, 24.674], [9.175, 9.603, 22.72], [9.067, 4.411, 20.61], [0.189, 3.298, 18.173], [0.432, 7.193, 24.722], [9.888, 6.951, 16.754], [5.043, 7.26, 18.292], [7.682, 4.519, 16.69], [2.978, 3.933, 16.243], [8.653, 7.181, 14.689], [1.17, 8.404, 15.021], [3.577, 1.874, 15.037], [9.031, 2.443, 17.189], [8.892, 9.252, 16.282], [5.03, 10.373, 16.069], [4.101, 1.796, 17.416], [7.198, 0.36, 17.347], [2.194, 7.528, 15.663], [0.505, 10.029, 17.539], [8.68, 7.732, 16.107], [8.11, 3.152, 16.11], [10.22, 5.388, 14.672], [1.951, 7.644, 17.284], [6.93, 2.198, 15.972], [7.358, 7.403, 16.845], [4.804, 5.125, 16.156], [8.87, 3.43, 14.828], [3.85, 0.882, 16.132], [2.06, 6.058, 15.21]]}, "structure_after_r2SCAN": {"cell_angstrom": [10.5, 10.5, 30.0], "elements": "O O Si O Si O O O O O Si Si O O O O O O O Si O O Si O O O O O Si O O O O Si O Si O Si O O Si O O O Si O O O Si O Si Si Si Si Si O O O O O O O O O Si Si Si Si O Si O Si O O O Hf O O O O O O O Hf Hf O O O O O Hf Hf O O O O O O Hf Hf O O Hf O Hf O O Hf Hf O Hf Hf O O Hf O Hf O O Hf O O O O O O Hf O Hf O O Hf O O O Hf O Hf Hf O O Hf Hf O O O O Nd O O O O O O O Nd P Nd P P Nd O O O O O P O", "tags": "111011001000011111000100110010101011101010011011010000000011000001111111212212121112222111212211112111111221122112221222212122221122111211222112111111111111111111111111", "positions_angstrom": [[2.137, 3.42, 11.855], [10.221, 4.686, 9.544], [1.945, 0.605, 9.48], [2.556, 7.418, 8.729], [1.226, 2.067, 11.754], [7.422, 1.814, 12.908], [2.048, 0.667, 7.902], [3.734, 3.728, 5.968], [1.5, 9.59, 9.853], [0.396, 8.59, 7.684], [4.088, 7.032, 8.378], [5.14, 9.681, 6.849], [4.251, 5.845, 7.291], [2.154, 0.89, 12.376], [4.039, 9.598, 11.628], [8.514, 4.156, 12.352], [0.214, 7.328, 9.934], [0.714, 5.574, 11.777], [7.866, 5.01, 7.579], [4.957, 4.532, 6.653], [5.914, 10.472, 8.051], [8.271, 10.472, 9.295], [1.022, 4.642, 8.542], [4.654, 8.32, 7.589], [6.481, 1.381, 10.465], [6.238, 8.871, 10.119], [7.579, 8.41, 7.88], [7.849, 2.363, 8.319], [8.813, 2.537, 12.497], [9.134, 9.117, 5.807], [10.456, 2.357, 12.698], [1.551, 3.405, 7.63], [7.264, 4.21, 9.94], [1.189, 8.236, 9.032], [6.474, 10.008, 12.421], [10.134, 5.984, 10.563], [5.336, 7.542, 12.187], [7.139, 3.821, 8.399], [3.455, 5.681, 11.817], [9.204, 5.132, 5.436], [2.162, 4.913, 11.264], [6.347, 9.361, 5.774], [3.873, 10.435, 6.176], [2.211, 4.916, 9.632], [5.543, 8.997, 11.58], [7.524, 7.031, 5.693], [6.099, 5.245, 11.827], [0.93, 1.673, 10.193], [2.306, 0.413, 6.318], [3.387, 1.006, 10.097], [7.704, 5.474, 6.031], [7.001, 9.549, 8.874], [0.225, 5.644, 5.824], [2.143, 3.384, 6.088], [7.676, 8.526, 6.254], [5.615, 3.677, 7.869], [6.231, 4.824, 5.624], [2.024, 1.841, 5.585], [4.831, 6.546, 9.75], [8.895, 2.073, 10.873], [0.423, 7.21, 5.368], [0.58, 5.734, 7.418], [1.295, 9.807, 5.652], [1.266, 4.502, 5.259], [0.193, 8.676, 6.092], [4.907, 6.236, 11.359], [7.592, 4.982, 11.298], [7.936, 1.504, 9.724], [8.601, 6.233, 10.998], [6.299, 1.09, 12.058], [4.772, 1.537, 12.334], [3.598, 0.647, 11.675], [9.305, 6.289, 22.543], [2.798, 9.906, 16.143], [7.555, 9.042, 24.317], [5.808, 7.753, 23.937], [7.202, 7.894, 19.881], [2.31, 3.769, 22.353], [4.505, 7.805, 20.376], [4.059, 1.359, 24.376], [10.216, 7.671, 18.861], [3.804, -0.288, 20.696], [5.464, 1.16, 19.495], [9.312, 2.51, 23.941], [0.557, -0.075, 22.842], [5.813, 3.761, 22.356], [0.561, 1.359, 24.37], [1.823, 4.192, 18.249], [7.435, 5.206, 20.742], [5.605, 9.382, 18.171], [9.306, 7.754, 23.935], [9.202, 9.049, 20.058], [4.052, 9.043, 24.311], [7.556, 6.601, 24.364], [3.426, 2.677, 19.892], [0.652, 9.538, 20.576], [9.171, -0.451, 18.365], [5.964, 4.385, 18.716], [7.557, 5.17, 22.837], [5.87, 6.345, 19.921], [7.604, 2.573, 20.286], [1.59, 1.195, 17.889], [4.158, 8.334, 17.198], [0.724, 3.495, 15.942], [2.476, 8.369, 20.361], [4.054, 6.603, 24.363], [4.057, 3.798, 24.309], [3.411, 0.917, 19.027], [6.232, 5.21, 16.901], [0.553, 9.044, 24.308], [4.056, 5.172, 22.837], [5.763, 3.042, 20.231], [10.416, 2.402, 19.752], [7.561, 1.357, 24.378], [4.058, -0.075, 22.849], [0.559, 3.8, 24.304], [2.392, 4.434, 20.191], [5.811, 9.012, 22.358], [2.308, 6.291, 22.539], [5.812, 2.507, 23.944], [2.31, 1.039, 22.555], [3.761, 7.426, 15.376], [5.807, 6.285, 22.547], [0.476, 4.958, 20.723], [2.305, 9.015, 22.353], [9.309, 3.764, 22.354], [2.31, 2.511, 23.939], [5.81, 1.036, 22.562], [0.531, 6.008, 18.257], [2.781, 9.204, 18.543], [9.308, 1.04, 22.557], [7.559, -0.078, 22.85], [2.131, 6.515, 19.621], [7.625, -0.246, 20.764], [9.638, 4.527, 18.396], [2.306, 7.755, 23.932], [4.283, 5.043, 20.719], [5.839, 9.542, 20.187], [0.556, 5.174, 22.831], [7.562, 3.798, 24.312], [9.301, 9.014, 22.356], [9.148, 3.799, 20.258], [0.247, 2.69, 17.815], [0.558, 6.604, 24.359], [9.963, 6.358, 16.399], [5.186, 6.719, 17.934], [7.749, 3.963, 16.255], [3.018, 3.386, 15.985], [8.81, 6.663, 14.294], [1.256, 7.983, 14.864], [3.609, 1.408, 14.783], [9.093, 1.875, 16.773], [9.029, 8.692, 15.916], [5.133, 9.925, 15.738], [4.164, 1.314, 17.13], [7.391, -0.267, 16.886], [2.27, 7.022, 15.408], [0.666, 9.37, 17.148], [8.795, 7.172, 15.722], [8.15, 2.581, 15.732], [10.338, 4.886, 14.365], [2.036, 7.069, 17.016], [6.995, 1.615, 15.596], [7.447, 6.865, 16.41], [4.841, 4.601, 15.834], [8.932, 2.864, 14.43], [3.936, 0.401, 15.85], [2.091, 5.577, 14.895]]}, "notes_on_the_results": {"known_limit": "Where our DFT code holds a lanthanide's 4f shell in the core, it uses pslibrary's PAW files with an added f projector. That projector was set by agreement with VASP, so a repeat in VASP isn't wholly independent. "}, "run_times": ["melt and quench of 2 cells with the learned potential PET-MAD, 64 runs (168 atoms): 2,090 to 5,038 s each on 4 vCPUs (AMD EPYC, Intel Xeon).", "r²SCAN relaxation in our DFT code, 128 runs (168 atoms): 156 to 801 s each on 16 vCPUs (AMD EPYC, Intel Xeon).", "HSE06 single point in our DFT code, 4 runs (168 atoms): 459 to 855 s each on 16 vCPUs (AMD EPYC, Intel Xeon)."]}